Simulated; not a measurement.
{"material": "amorphous SiO₂/largely crystalline HfO₂ with an oxide layer of 75% Sn and 25% Li", "family": "dipole layers between amorphous silica and largely crystalline hafnia", "design": {"dopant": "Sn", "codopant": "Li", "share": 25}, "added_cations_1e14_per_cm2": {"Li": 1.81, "Sn": 5.44}, "method": "Learned potentials made this structure. NEP89 quenched the two films, and PET-MAD relaxed them, and then, with every mass set to 25 u, melted the middle of the stack at 5000 K, held it at 3200 K for 4.5 ps, cooled it to 1400 K in 9 ps and then to 100 K, and relaxed it. r²SCAN at 500 eV (PAW, Γ point, dipole correction) then relaxed it for up to 12 steps, towards 0.12 eV/Å. Atoms tagged 0 stayed where the potentials put them, and those tagged 2 moved as one body. The undoped stacks' and crystalline oxides' values were calculated beforehand in the DFT code, with the same PAW files. A threshold shift is the vacuum step of a blank, which is the same stack with a layer of HfO₂, less this stack's.", "check_against_measurements": "This method missed its check: for six elements, differences between mean shifts were 0.32 V off, where 0.25 was allowed and predicting no change gives 0.44. That supports a large change's direction, and not its size. The other quantities are unchecked. No measured shift was compared for Li. No measured shift was compared for Sn.", "limits": "There is no silicon channel, gate metal or fixed charge, and the layer was put at the interface by hand. The potentials have no explicit long-range electrostatics. PET-MAD's energies favour large dipoles more than r²SCAN's do, so it probably exaggerates differences between layers. The slab's free faces can set its gap. The melt's height is fixed by an assumed volume for each oxide, which the added thickness mostly repeats.", "note": "This is one small glass. Its step scatters from glass to glass by 0.6 to 1.2 V, depending on the layer, so only the mean of many is a prediction. A state's shares are as the DFT code divides it among the atoms, and another division would give other shares.", "zero_of_the_shifts": "The blank only adds HfO₂ to HfO₂, which should shift nothing, yet its vacuum step lies 0.26 ± 0.05 V from that of the stack with no layer, for an unknown cause. So the zero of these shifts is unsure by about that much, and those from the blank were mostly more negative than the measured ones.", "threshold_shift_of_all_cells_V": {"mean": -0.307, "standard_error": 0.076, "cells": 122, "mean_from_the_stack_with_no_layer": -0.059}, "r2SCAN": {"vacuum_step_hafnia_less_silica_eV": -1.893, "slab_gap_eV": 1.284, "highest_filled_state_shares": {"Si": 0.05, "O": 0.93, "Hf": 0.0, "Li": 0.01, "Sn": 0.0}, "lowest_empty_state_shares": {"Si": 0.03, "O": 0.58, "Hf": 0.03, "Li": 0.0, "Sn": 0.36}, "threshold_shift_V": -0.039, "largest_force_left_eV_per_angstrom": 0.447, "dopants": {"Li": {"effective_coordination_number": 3.06, "oxygen_bond_angstrom": 1.97, "share_of_its_oxygens_on_Si": 0.71, "share_of_its_oxygens_on_Hf": 0.43}, "Sn": {"effective_coordination_number": 4.86, "oxygen_bond_angstrom": 2.035, "share_of_its_oxygens_on_Si": 0.5, "share_of_its_oxygens_on_Hf": 0.45}}, "Si_O_Si_bridges": 41, "oxygens_on_one_Si": 14, "O_O_bonds": 0}, "structure_from_the_learned_potentials": {"cell_angstrom": [10.5, 10.5, 29.0], "elements": "Si O O O O Si Si O O O Si O Si O O Si Si O Si Si O O O O O O O Si O O Si O O O O O O O Si O Si Si O O Si O Si O O O O Si O O O O Si O O O Si O O Si O O Si O O Si Si Si O Hf Hf O O O O O O O O Hf O Hf O O O O O Hf O Hf O Hf O O O O O Hf Hf O O Hf Hf O O O O O Hf Hf O O O O Hf Hf O O O O Hf Hf O O O O Hf Hf O O Hf Hf O Hf Hf O O O Hf O Li O O O Sn O Li O O O Sn O Sn O O O Sn O Sn Sn O", "tags": "000001011011011100101010101100101100001101100101011011011110000110100100221222121111112221212121122121112212111222111122122112111222222112212211111111111111111111111", "positions_angstrom": [[2.89, 8.423, 6.041], [7.888, 6.806, 6.389], [8.286, 2.009, 7.367], [9.665, 8.575, 5.893], [4.387, 8.602, 5.465], [9.322, 2.085, 14.276], [6.776, 9.222, 8.922], [0.569, 1.305, 11.224], [8.194, 5.346, 13.86], [8.072, 8.752, 8.058], [8.976, 9.462, 13.972], [10.077, 3.671, 10.062], [1.938, 3.24, 7.108], [6.613, 0.127, 9.679], [8.881, 5.986, 19.64], [9.34, 5.114, 10.128], [1.843, 8.073, 8.582], [3.144, 2.26, 6.628], [3.267, 8.558, 16.041], [1.388, 6.0, 6.583], [5.689, 2.165, 10.866], [4.971, 0.527, 5.876], [0.012, 8.958, 14.1], [1.742, 9.541, 5.684], [8.107, 4.872, 11.22], [8.966, 5.626, 8.577], [10.343, 6.246, 10.792], [7.754, 4.274, 12.707], [0.643, 9.047, 8.041], [0.4, 2.81, 6.804], [9.948, 2.037, 10.291], [2.182, 4.626, 6.345], [1.821, 9.903, 12.393], [8.57, 2.943, 13.135], [7.006, 9.18, 5.63], [5.868, 2.868, 6.32], [1.496, 6.551, 8.114], [10.315, 5.756, 6.285], [1.523, 8.78, 13.452], [6.835, 8.273, 10.324], [8.16, 8.385, 6.464], [5.583, 0.533, 10.868], [8.778, 0.544, 14.326], [10.125, 0.452, 6.413], [8.85, 5.644, 6.954], [2.558, 3.068, 11.327], [0.329, 9.528, 6.503], [1.841, 8.018, 10.18], [4.987, 1.571, 8.379], [8.599, 1.474, 10.855], [1.549, 7.324, 12.645], [9.874, 1.693, 7.385], [8.5, 9.142, 12.409], [3.979, 0.276, 10.774], [2.157, 7.042, 5.605], [6.098, 10.125, 12.138], [6.934, 8.717, 11.925], [4.281, 4.009, 9.601], [7.93, 8.738, 14.99], [5.635, 9.435, 7.795], [4.702, 1.822, 6.787], [6.578, 3.609, 8.681], [3.113, 8.473, 7.658], [1.375, 6.736, 11.111], [0.398, 1.97, 13.936], [1.97, 3.516, 8.693], [2.722, 4.036, 10.059], [10.328, 1.296, 8.87], [8.047, 4.34, 6.49], [5.375, 2.839, 9.413], [7.188, 3.207, 7.212], [5.518, 9.542, 6.182], [3.526, 2.062, 21.707], [0.026, 0.591, 23.1], [1.665, 7.465, 18.213], [7.022, 2.061, 21.711], [5.271, 4.549, 23.477], [5.277, 6.99, 23.528], [5.183, 8.755, 19.692], [5.278, 9.798, 23.473], [0.112, 6.168, 17.723], [7.081, 0.976, 17.661], [8.763, 8.702, 19.865], [3.467, 10.253, 19.341], [3.489, 1.331, 17.969], [0.066, 4.856, 19.432], [0.023, 4.589, 21.52], [0.02, 7.312, 21.714], [0.031, 9.84, 21.516], [9.018, 2.844, 15.726], [1.779, 9.795, 23.471], [5.525, 7.514, 18.148], [3.523, 4.59, 21.521], [3.686, 4.978, 19.476], [0.024, 2.064, 21.714], [7.05, 4.836, 19.454], [1.823, 8.679, 19.848], [3.524, 7.31, 21.717], [8.772, 4.549, 23.475], [7.087, 3.531, 17.923], [7.028, 7.308, 21.708], [1.639, 2.174, 18.086], [8.826, 7.393, 18.153], [1.798, 5.983, 19.63], [1.778, 1.737, 23.523], [3.527, 0.591, 23.098], [5.365, 2.28, 17.905], [8.77, 6.993, 23.535], [7.191, 8.8, 17.834], [3.28, 1.948, 13.573], [10.458, 1.066, 17.84], [3.53, 9.835, 21.516], [7.024, 5.842, 23.104], [8.772, 3.179, 22.002], [5.236, 3.456, 19.802], [2.74, 9.189, 17.49], [3.674, 6.584, 18.058], [10.249, 3.705, 17.757], [7.023, 0.593, 23.102], [8.774, 8.429, 21.999], [8.733, 0.763, 19.617], [1.772, 4.545, 23.476], [8.778, 9.802, 23.468], [5.359, 6.037, 19.784], [8.712, 2.213, 18.11], [1.774, 8.426, 21.999], [7.057, 6.302, 18.049], [1.714, 0.695, 19.657], [5.436, 2.288, 15.827], [5.272, 1.742, 23.53], [5.273, 3.181, 22.002], [5.277, 8.427, 22.001], [1.768, 6.987, 23.529], [7.025, 9.838, 21.519], [0.019, 5.841, 23.105], [7.041, 10.16, 19.373], [1.782, 3.464, 19.683], [1.775, 3.179, 22.0], [3.521, 5.84, 23.107], [10.471, 8.688, 17.934], [8.772, 1.742, 23.529], [7.025, 4.586, 21.52], [10.469, 10.108, 19.395], [8.814, 3.416, 19.855], [9.546, 10.464, 11.361], [1.976, 2.873, 16.321], [2.338, 5.501, 10.675], [3.544, 4.423, 14.494], [9.789, 4.8, 16.006], [4.07, 4.11, 17.616], [6.923, 9.908, 16.256], [5.315, 0.748, 19.463], [8.674, 6.455, 16.135], [2.638, 9.077, 14.649], [2.459, 1.12, 11.727], [6.457, 7.54, 12.924], [1.82, 3.217, 14.433], [6.147, 3.962, 12.929], [2.51, 7.036, 16.033], [5.693, 6.046, 15.726], [7.195, 6.85, 14.677], [4.858, 8.528, 16.328], [3.846, 5.496, 16.163], [4.95, 2.987, 14.107], [0.709, 4.858, 14.68]]}, "structure_after_r2SCAN": {"cell_angstrom": [10.5, 10.5, 29.0], "elements": "Si O O O O Si Si O O O Si O Si O O Si Si O Si Si O O O O O O O Si O O Si O O O O O O O Si O Si Si O O Si O Si O O O O Si O O O O Si O O O Si O O Si O O Si O O Si Si Si O Hf Hf O O O O O O O O Hf O Hf O O O O O Hf O Hf O Hf O O O O O Hf Hf O O Hf Hf O O O O O Hf Hf O O O O Hf Hf O O O O Hf Hf O O O O Hf Hf O O Hf Hf O Hf Hf O O O Hf O Li O O O Sn O Li O O O Sn O Sn O O O Sn O Sn Sn O", "tags": "000001011011011100101010101100101100001101100101011011011110000110100100221222121111112221212121122121112212111222111122122112111222222112212211111111111111111111111", "positions_angstrom": [[2.89, 8.423, 6.041], [7.888, 6.806, 6.389], [8.286, 2.009, 7.367], [9.665, 8.575, 5.893], [4.387, 8.602, 5.465], [9.676, 1.984, 13.893], [6.776, 9.222, 8.922], [0.416, 1.354, 11.232], [8.311, 5.145, 13.776], [8.072, 8.752, 8.058], [9.054, 9.387, 13.618], [10.237, 3.754, 9.994], [1.938, 3.24, 7.108], [6.633, 0.103, 9.723], [9.202, 5.916, 19.114], [9.461, 5.173, 10.06], [1.843, 8.073, 8.582], [3.144, 2.26, 6.628], [3.56, 8.486, 15.524], [1.388, 6.0, 6.583], [5.582, 2.039, 10.909], [4.971, 0.527, 5.876], [0.03, 8.793, 13.882], [1.742, 9.541, 5.684], [8.244, 4.961, 11.122], [8.966, 5.626, 8.577], [10.439, 6.318, 10.705], [8.039, 4.14, 12.495], [0.643, 9.047, 8.041], [0.4, 2.81, 6.804], [9.914, 2.155, 10.223], [2.182, 4.626, 6.345], [1.634, 9.784, 12.106], [9.143, 3.001, 12.765], [7.006, 9.18, 5.63], [5.868, 2.868, 6.32], [1.496, 6.551, 8.114], [10.315, 5.756, 6.285], [1.545, 8.714, 13.254], [6.704, 8.177, 10.204], [8.16, 8.385, 6.464], [5.454, 0.399, 10.819], [9.012, 0.503, 13.768], [10.125, 0.452, 6.413], [8.85, 5.644, 6.954], [2.424, 3.078, 11.395], [0.329, 9.528, 6.503], [1.964, 8.004, 10.158], [4.987, 1.571, 8.379], [8.445, 1.812, 10.622], [1.691, 7.229, 12.58], [9.874, 1.693, 7.385], [8.467, 9.07, 12.082], [3.859, 0.195, 10.631], [2.157, 7.042, 5.605], [5.961, 9.946, 12.066], [6.876, 8.584, 11.787], [4.276, 3.909, 9.705], [7.961, 8.736, 14.607], [5.635, 9.435, 7.795], [4.702, 1.822, 6.787], [6.578, 3.609, 8.681], [3.113, 8.473, 7.658], [1.474, 6.726, 11.053], [0.792, 1.838, 13.866], [1.97, 3.516, 8.693], [2.704, 4.006, 10.07], [10.328, 1.296, 8.87], [8.047, 4.34, 6.49], [5.404, 2.793, 9.438], [7.188, 3.207, 7.212], [5.518, 9.542, 6.182], [3.844, 1.976, 21.12], [0.343, 0.506, 22.513], [1.964, 7.373, 17.698], [7.339, 1.976, 21.124], [5.588, 4.463, 22.89], [5.594, 6.904, 22.94], [5.464, 8.655, 19.09], [5.595, 9.713, 22.886], [0.418, 6.127, 17.184], [7.385, 0.868, 17.094], [9.062, 8.649, 19.299], [3.764, 10.176, 18.75], [3.767, 1.259, 17.274], [0.358, 4.787, 18.842], [0.34, 4.504, 20.932], [0.338, 7.227, 21.127], [0.349, 9.755, 20.928], [9.198, 2.728, 15.273], [2.096, 9.71, 22.884], [5.803, 7.335, 17.554], [3.841, 4.504, 20.934], [3.994, 4.88, 18.921], [0.341, 1.978, 21.126], [7.367, 4.731, 18.88], [2.124, 8.639, 19.293], [3.842, 7.225, 21.13], [9.089, 4.463, 22.888], [7.4, 3.432, 17.351], [7.346, 7.223, 21.121], [2.005, 2.188, 17.394], [9.139, 7.352, 17.649], [2.083, 5.907, 19.126], [2.096, 1.652, 22.936], [3.844, 0.506, 22.511], [5.692, 2.174, 17.334], [9.088, 6.908, 22.947], [7.44, 8.673, 17.294], [3.421, 1.74, 13.294], [10.838, 1.07, 17.209], [3.848, 9.75, 20.929], [7.342, 5.757, 22.517], [9.09, 3.093, 21.415], [5.578, 3.361, 19.276], [3.092, 9.066, 17.008], [3.9, 6.435, 17.51], [10.502, 3.693, 17.12], [7.341, 0.508, 22.515], [9.091, 8.343, 21.412], [9.063, 0.671, 18.991], [2.089, 4.46, 22.888], [9.096, 9.716, 22.88], [5.667, 5.945, 19.189], [9.022, 2.128, 17.504], [2.091, 8.341, 21.412], [7.407, 6.194, 17.504], [2.046, 0.692, 19.027], [5.706, 2.086, 15.277], [5.589, 1.656, 22.942], [5.591, 3.096, 21.415], [5.595, 8.341, 21.413], [2.085, 6.902, 22.942], [7.342, 9.753, 20.932], [0.337, 5.756, 22.518], [7.338, 10.056, 18.78], [2.108, 3.383, 19.022], [2.092, 3.094, 21.412], [3.839, 5.755, 22.52], [10.792, 8.654, 17.389], [9.09, 1.656, 22.942], [7.343, 4.501, 20.933], [10.817, 10.091, 18.804], [9.148, 3.335, 19.264], [9.039, 10.627, 11.055], [2.449, 3.512, 15.81], [2.41, 5.477, 10.646], [3.911, 4.351, 13.81], [9.94, 4.777, 15.394], [4.55, 3.999, 17.128], [6.852, 9.818, 15.745], [5.589, 0.664, 18.86], [9.005, 6.543, 15.64], [2.726, 9.153, 14.311], [2.324, 1.013, 11.629], [6.512, 7.346, 12.732], [2.064, 3.349, 13.795], [6.501, 3.712, 12.649], [2.826, 6.966, 15.456], [5.78, 6.035, 15.494], [7.314, 6.774, 14.457], [5.154, 8.546, 15.727], [3.916, 5.23, 15.65], [5.149, 2.72, 13.557], [0.767, 4.826, 13.961]]}, "run_times": ["melt and quench of 2 cells with the learned potential PET-MAD, 64 runs (165 atoms): 2,043 to 7,352 s each on 4 vCPUs (AMD EPYC, Intel Xeon).", "r²SCAN relaxation, 126 runs (165 atoms): 115 to 735 s each on 16 vCPUs (AMD EPYC, Intel Xeon).", "HSE06 single point, 3 runs (165 atoms): 440 to 572 s each on 16 vCPUs (AMD EPYC)."]}